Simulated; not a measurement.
{"formula": "SrYMg4", "space_group": "F-43m", "property": "electric field gradients and quadrupole couplings", "method": {"name": "r²SCAN", "program": "dft", "known_error": "In our tests on 74 crystals, 83 quadrupole couplings of various elements lay typically 10% from the measured ones, and within 25% four times in five, though small ones can be far off."}, "notes": ["The gradients are for atoms at rest. Vzz is the tensor's principal value of largest size. A coupling is the size of eQVzz/h, for the isotope's tabulated quadrupole moment Q (Stone, IAEA, INDC(NDS)-0833, 2021)."], "structure": {"cell": {"a": 8.796}, "sites": [["Sr", "4a", 0, 0, 0], ["Y", "4c", 0.25, 0.25, 0.25], ["Mg", "16e", 0.6239, 0.6239, 0.6239]], "relaxed_in": "r²SCAN", "starting_structure": "a calculated one from the Alexandria database"}, "values": {"sites": {"Sr": {"Vzz_1e21_V_per_m2": 0.0}, "Y": {"Vzz_1e21_V_per_m2": 0.0}, "Mg": {"Vzz_1e21_V_per_m2": 0.38, "asymmetry": 0.0, "Vzz_axis": "along ⟨111⟩", "isotope": "25Mg", "quadrupole_coupling_size_MHz": 1.82, "highest_NQR_line_MHz": 0.546}}}, "ground_state": {"method": "r²SCAN", "program": "dft", "energy_above_hull_meV_per_atom": 31, "magnetic_order": "none"}, "notes_on_the_results": {"notes": ["Among the atoms of Mg, Vzz lies along 4 different directions."]}, "run_times": {"this_property": ["r²SCAN single point with electric field gradients, 2 runs (6 atoms): 12 s (10×10×10 k-mesh) and 18 s (13×13×13 k-mesh) on 4 vCPUs (AMD EPYC)."]}}